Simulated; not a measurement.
{"formula": "CsBi2CuS4", "space_group": "Cmc2_1", "property": "orbital make-up of the electronic states", "method": {"name": "r²SCAN+rVV10, with Löwdin's projections of the states", "program": "our DFT code", "known_error": "In our tests on 61 crystals, our DFT code and VASP agreed within 0.05 eV on a centre and 1 point on a share nine times in ten, but another choice of orbitals often changes a share by 10 to 60% of itself, and typically moves a centre by 0.1 eV, or by 0.3 for an early metal's d and 0.7 for a metal's p."}, "notes": ["Our DFT code projects the states on free atoms' orbitals, made orthogonal by Löwdin's method, and our own script averages over energy, so counts and shares are approximate.", "A shell's centre is the mean energy of the middle 80% of its filled states, over all its element's atoms, and its marks are the means around their 10% and 90% points. Its count includes its share of the bonds, so a formally empty shell has one too.", "Energies are from the valence-band top, and states are counted down to −12 eV, or −17 for Cs 5p, Bi 6s, Bi 6p and S 3p. A shell may have gaps between its marks, so its centre is a mean and needn't be a level. Weight in a distant band can pull a mark far out, and the centre too.", "The shares of the highest filled and the lowest empty state are means over any states that are degenerate with them. Those within 0.3 eV can differ, since a flatter band nearby can outweigh that state.", "The rest of the states lies in shells that aren't named, such as most elements' outer s, or in no orbital, as between the atoms. Most metals' empty p shells aren't projected on, so their neighbours' counts and shares take in part of that weight.", "The empty d shell of Cs isn't projected on, so the other atoms' shares take in part of that weight.", "These states are calculated without spin–orbit coupling, which would split Bi 6p and Cs 5p, and could mix or swap the make-up of the band edges.", "The remaining notes are on the crystal's structure and ground state.", "The ground state's two gaps alone don't show whether spin–orbit coupling has inverted the bands.", "r²SCAN+rVV10 puts Cu's and Ag's filled d levels too high, so such a compound's gap is typically 0.6 to 1.1 eV too narrow, and can close.", "With spin–orbit coupling a gap in r²SCAN+rVV10 is usually too narrow, unless the bands are inverted, so it needn't be nearer the real one than the gap without."], "structure": {"cell": {"a": 4.054, "b": 14.155, "c": 14.423}, "sites": [["Cs", "4a", 0, 0.1038, 0], ["Bi", "4a", 0, 0.3591, 0.1984], ["Bi", "4a", 0, 0.3718, 0.8102], ["Cu", "4a", 0, 0.1603, 0.5063], ["S", "4a", 0, 0.0033, 0.7575], ["S", "4a", 0, 0.2568, 0.6395], ["S", "4a", 0, 0.258, 0.3571], ["S", "4a", 0, 0.4099, 0.9932]], "relaxed_in": "r²SCAN+rVV10", "starting_structure": "a measured one from the Crystallography Open Database"}, "values": {"filled_shells": {"Cs 5p": {"electrons_per_atom": 6.0, "centre_eV": -8.4, "lower_mark_eV": -8.8, "upper_mark_eV": -7.8}, "Bi 6s": {"electrons_per_atom": 1.9, "centre_eV": -10.68, "lower_mark_eV": -14.2, "upper_mark_eV": -3.9}, "Bi 6p": {"electrons_per_atom": 2.2, "centre_eV": null, "lower_mark_eV": null, "upper_mark_eV": -2.0}, "Cu 3d": {"electrons_per_atom": 9.7, "centre_eV": -1.7, "lower_mark_eV": -3.5, "upper_mark_eV": -0.6}, "S 3p": {"electrons_per_atom": 4.8, "centre_eV": -3.02, "lower_mark_eV": -5.6, "upper_mark_eV": -1.0}}, "shares_within_0.3_eV_of_the_valence_band_top_percent": {"Cu 3d": 47, "S 3p": 44, "Bi 6p": 3, "Bi 6s": 1, "the rest": 5}, "shares_within_0.3_eV_of_the_conduction_band_bottom_percent": {"Bi 6p": 66, "S 3p": 12, "Bi 6s": 2, "Cu 3d": 1, "the rest": 19}, "shares_of_the_highest_filled_state_percent": {"S 3p": 47, "Cu 3d": 40, "Bi 6p": 4, "Bi 6s": 3, "the rest": 6}, "shares_of_the_lowest_empty_state_percent": {"Bi 6p": 68, "S 3p": 8, "Cu 3d": 2, "Bi 6s": 2, "the rest": 20}}, "ground_state": {"method": "r²SCAN+rVV10", "program": "our DFT code", "energy_above_hull_meV_per_atom": 3, "magnetic_order": "none"}, "notes_on_the_results": {"notes": ["Part of Bi 6p lies far down, among the s bands, which pull its lower mark down to −12.7 eV, and can pull its centre too, which comes out at −4.98 eV, so neither is given as a value.", "The highest energy at which Cs 5p holds most of the states is −7.98 eV, and the next band begins 2.35 eV above that."]}, "run_times": {"this_property": ["Our DFT code, r²SCAN+rVV10 single point with density of states (16 atoms, 192 k-points, 784-point k-mesh for the density of states): 1.8 min on 16 vCPUs (AMD EPYC)."]}}